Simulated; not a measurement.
{"formula": "BaZnOS", "space_group": "Cmcm", "property": "relaxed structure and ground state", "method": {"name": "PBEsol", "program": "dft", "in_general": "The crystal is relaxed with density functional theory in a plane-wave PAW code, using PBEsol, a GGA functional, with spin. DFT starts from a learned potential's guess (PET-MAD or PET-OMat) where that lies near the starting structure, and from the starting structure too where the guess goes far. A few collinear magnetic orders are tried wherever a moment survives, and the relaxation keeps the starting symmetry unless such an order lowers it. All this is at 0 K, for perfectly ordered crystals, without zero-point energy, spin–orbit coupling, a Hubbard U or long-range dispersion forces."}, "structure": {"cell": {"a": 3.912, "b": 12.755, "c": 6.05}, "sites": [["Ba", "4c", 0, 0.3936, 0.25], ["Zn", "4c", 0, 0.0996, 0.25], ["O", "4a", 0, 0, 0], ["S", "4c", 0, 0.695, 0.25]], "relaxed_in": "PBEsol", "starting_structure": "a measured one from the Crystallography Open Database", "before_relaxation": {"space_group": "Cmcm", "cell": {"a": 3.962, "b": 12.854, "c": 6.117}, "sites": [["Ba", "4c", 0, 0.3921, 0.25], ["Zn", "4c", 0, 0.0978, 0.25], ["O", "4a", 0, 0, 0], ["S", "4c", 0, 0.6939, 0.25]]}}, "values": {"volume_Å3_per_atom": 18.87, "density_g_per_cm3": 5.52, "formation_energy_eV_per_atom": -1.865, "band_gap_eV": 2.14, "least_direct_gap_eV": 2.38, "magnetic_order": "none"}, "measured": ["Measured at 240 K: a = 3.962 Å, b = 12.854 Å and c = 6.117 Å (Broadley et al., Inorganic Chemistry, 2005; COD 4310117). The relaxed volume is 3.1% smaller. In the measured cell, the relaxed fractional coordinates put every atom within 0.03 Å of its measured place."], "notes_on_the_results": {"notes": ["Relaxed BaZnOS: space group Cmcm, 8 atoms in the primitive cell, 18.87 Å³ per atom, 5.52 g/cm³", "Neighbours: Ba has 4 O at 2.82 Å and 4 S (2 at 3.20 and 2 at 3.23 Å) [1 more S at 3.84 Å]. Zn has 2 O at 1.97 Å (100° apart) and 2 S at 2.30 Å [ZnO₂S₂ tetrahedron, angles 100 to 116°]. O has 2 Zn at 1.97 Å (180° apart) and 4 Ba at 2.82 Å. S has 2 Zn at 2.30 Å (116° apart) and 4 Ba (2 at 3.20 and 2 at 3.23 Å). The shortest Ba–Zn distance is 3.28 Å, Ba–Ba 3.91 Å and Zn–Zn 3.91 Å.", "Formation energy: −1.865 eV per atom, from bcc Ba (space group Im-3m), hcp Zn (space group P6_3/mmc), O₂ molecules and orthorhombic S₈ (space group Fddd).", "Magnetism: no moments survive from a start with parallel spins.", "Band gap (PBEsol): 2.14 eV, indirect, from Γ to the zone-boundary point k = (0, 1, 0). The least direct gap is 2.38 eV, at Γ. Here k is in the reciprocal axes of the conventional cell."]}, "run_times": {"this_calculation": ["PBEsol single point, 2 runs (8 atoms): 5 s (60 k-points, spin-polarised) and 13 s (240 k-points) on 4 vCPUs (Intel Xeon).", "PBEsol relaxation (8 atoms, 60 k-points, 7 steps): 13 s on 4 vCPUs (Intel Xeon).", "PBEsol single point with band energies, 2 runs (8 atoms, 60 k-points): 8 s (bands at 8 k-points) and 16 s (bands at 83 k-points) on 4 vCPUs (Intel Xeon).", "Together these used 3.7 vCPU-minutes."]}}